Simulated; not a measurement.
{"formula": "Ni3PtCu", "space_group": "C2/m", "property": "plasma frequency and Fermi velocity", "method": {"name": "r²SCAN", "program": "The DFT code and BoltzTraP2 26.3.1", "known_error": "In our tests on 28 metals, its plasma frequencies missed the measured ones by 13% in the median and were mostly too high, most of all in the magnets Fe and FeSn, at 1.7 and 2.6 times the measured."}, "notes": ["BoltzTraP2 interpolated the bands from 9862 irreducible k-points. The sums over the Fermi surface are at 300 K, without spin–orbit coupling. The plasma frequency is Drude's, unscreened. All electrons are taken to have one mean free path λ, which isn't calculated. Correlations that make electrons heavier are left out.", "These are the figures of the magnetic order that is given, and can change much with that order.", "The remaining notes are on the crystal's structure and ground state.", "r²SCAN can give a metal moments that are too large, or that the real one lacks, and can choose the wrong order."], "structure": {"cell": {"a": 7.786, "b": 5.018, "c": 6.385, "beta": 107.82}, "sites": [["Ni", "4e", 0.25, 0.25, 0], ["Ni", "8j", 0.1512, 0.2485, 0.604], ["Pt", "4i", 0.4456, 0, 0.7823], ["Cu", "4i", 0.0522, 0, 0.2115]], "relaxed_in": "r²SCAN", "starting_structure": "a calculated one from the Alexandria database"}, "values": {"plasma_frequency_eV": 4.21, "rms_fermi_velocity_1e5_m_per_s": 3.06, "resistivity_times_mean_free_path_1e-16_ohm_m2": 10.9, "lowest_plasma_frequency_eV": 3.84, "highest_plasma_frequency_eV": 4.44, "resistivity_times_mean_free_path_along_best_axis_1e-16_ohm_m2": 10.2, "resistivity_times_mean_free_path_along_worst_axis_1e-16_ohm_m2": 12.7, "spin_polarisation_of_current_percent": 44}, "ground_state": {"method": "r²SCAN", "program": "dft", "energy_above_hull_meV_per_atom": 113, "magnetic_order": "ferromagnetic"}, "notes_on_the_results": {"notes": ["The plasma frequency is 4.44 eV along b, 4.31 along a and 3.84 normal to the ab plane, with a root mean square of 4.21.", "The resistivity times λ is 12.7 × 10⁻¹⁶ Ω m² at 6° from the normal to the ab plane and 10.2 across that direction, with a harmonic mean of 10.9.", "The mean plasma frequency is 3.57 eV for the majority spin and 2.23 eV for the minority spin, which add in squares. In these sums the two spins have 0.16 and 0.70 states per eV and atom, with root-mean-square velocities of 6.08 and 1.79 × 10⁵ m/s. With one relaxation time, the current's spin polarisation is 44%, in favour of the majority spin."]}, "run_times": {"this_property": ["r²SCAN single point with band energies, 45 runs (10 atoms, 784 k-points, spin-polarised): from 40 s (bands at 385 k-points) to 3.6 min (bands at 395 k-points) on 16 vCPUs, summing to 59 min.", "BoltzTraP2, band interpolation and Boltzmann transport, 3 runs (10 atoms, 20 bands): from 19 s (164 irreducible k-points) to 24 s (1,214 irreducible k-points) on 4 vCPUs (AMD EPYC), summing to 66 s.", "BoltzTraP2, band interpolation and Boltzmann transport, 2 runs (10 atoms, 20 bands): 45 s (3,459 irreducible k-points) and 5.6 min (9,862 irreducible k-points) on 32 vCPUs (AMD EPYC).", "Together these used 19 vCPU-hours."]}}